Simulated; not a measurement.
{"formula": "Bi2Te2S", "space_group": "R-3m", "property": "point defect", "of": {"defect": "Pb on Bi's site"}, "method": {"name": "DD-RSH-CAM supercell at one k-point, with the atoms held where r²SCAN+rVV10 left them after a search in PBEsol, and corrected for its size", "program": "VASP 6.6.1, with our DFT code for the band gap and the permittivities, and pydefect 0.10.1 for the correction", "known_error": "Four deep acceptors' levels were 0.4 to 1.2 eV deeper than measured."}, "notes": ["Charges from +1 to −1 were calculated, in a supercell of 50 atoms whose images lie 11.3 Å apart. There, at one mean-value k-point, away from Γ, VASP relaxed six defect structures with PBEsol, and then, with r²SCAN+rVV10, the best at each charge that the defect held. A relaxation stops, often at its first step in the second functional, once it is predicted to gain under 4 meV more in the first or 8 meV in the second, and that gain is counted. One that runs out of steps may have up to 50 meV left. The size correction (after Kumagai and Oba) uses a static permittivity of 16 to 84 by axis.", "Spin–orbit coupling is left out, and could move a level in the 6p shell of Pb by half an eV or more, though hardly one in its 6s shell.", "Only the nearest neighbours are listed, so longer bonds may be left out.", "A shallow level's depth isn't the hybrid's own, since the model takes its mass and permittivity from the study in r²SCAN.", "The remaining notes are on the crystal's structure and ground state.", "The ground state's two gaps alone don't show whether spin–orbit coupling has inverted the bands.", "Without spin–orbit coupling, the gap in r²SCAN+rVV10 of a compound of Pb, Bi or Po can be far wider than the real one, as it is in PbTe and Bi₂Te₃.", "With spin–orbit coupling a gap in r²SCAN+rVV10 is usually too narrow, unless the bands are inverted, so it needn't be nearer the real one than the gap without."], "caution": "The crystal's structure or ground state is in some doubt; see the notes after the results.", "values": {"host_band_gap_eV": 0.65, "stable_charges": [0, -1], "transition_levels": [{"charges": "0/-1", "above_valence_band_eV": 0.0, "below_conduction_band_eV": 0.65, "kind": "shallow acceptor"}]}, "structure": {"cell": {"a": 4.256, "c": 30.538}, "sites": [["Bi", "6c", 0, 0, 0.3901], ["Te", "6c", 0, 0, 0.2185], ["S", "3a", 0, 0, 0]], "relaxed_in": "r²SCAN+rVV10", "starting_structure": "a measured one from the Crystallography Open Database"}, "ground_state": {"method": "r²SCAN+rVV10", "program": "our DFT code", "energy_above_hull_meV_per_atom": 0, "magnetic_order": "none"}, "notes_on_the_results": {"notes": ["VASP then ran DD-RSH-CAM on three of the defect's structures and on the perfect cell, with the atoms held. Those are the states that were stable in r²SCAN or might become so, and the hybrid hasn't tested any other charge. The valence-band top is the perfect cell's highest level, moved by r²SCAN's step from its k-point to the true top, and the gap of 0.7 eV is DD-RSH-CAM's by our DFT code. These values leave out spin–orbit coupling, which narrows the ground state's gap by 0.41 eV. DD-RSH-CAM's share of exact exchange falls from 100% at short range to 6% at long range, which is the inverse of the crystal's electronic permittivity, and is half way between at 0.4 Å.", "As the Fermi level rises through the gap, the defect's charge goes from 0 to −1. (0/−1) is shallow: no deeper state of its hole was found, and a hydrogen-like model with a calculated band mass of 0.27 free-electron masses binds it by under 0.01 eV. No positive state was found to be stable in the gap (though the crossing (+1/−1) lies only 0.04 eV inside the valence band).", "Counting from the valence-band top, the study from r²SCAN+rVV10's energies, in HSE06's gap of 0.8 eV, has (0/−1) shallow, under 0.01 eV from the valence-band top by a hydrogen-like model.", "At a charge of −1, it has 3 S at 3.07 Å and 3 Te at 3.11 to 3.13 Å, where Bi had 3 S at 3.01 Å and 3 Te at 3.03 Å.", "The remaining notes are on the crystal's structure and ground state.", "Learned potentials relaxed some other structures of this formula and put them higher, and DFT didn't calculate them, so one may still be lower."]}, "run_times": {"this_property": ["Our DFT code, r²SCAN DFPT permittivity and Born charges with their ground state (5 atoms, 338 k-points, further k-points of its own for the field's response): 23 s on 16 vCPUs (AMD EPYC).", "Our DFT code, RPA@r²SCAN dielectric matrix at one q-point with its ground state (5 atoms, 4 k-points, 666 empty bands, 150 eV screening cutoff): 8 s on 16 vCPUs (AMD EPYC).", "Our DFT code, DD-RSH-CAM single point (5 atoms, 100 k-points): 17 s on 16 vCPUs (AMD EPYC).", "Our DFT code, DD-RSH-CAM's screened stand-in single point with band energies (5 atoms, 100 k-points, bands at 3 k-points): 55 s on 16 vCPUs (AMD EPYC).", "Our DFT code, r²SCAN single point, 2 runs (5 atoms): 3 s (64 k-points) and 5 s (338 k-points) on 4 vCPUs (AMD EPYC).", "Our DFT code, r²SCAN single point with band energies, 3 runs (5 atoms): from 3 s (169 k-points, bands at 3 k-points) to 6 s (169 k-points, bands at 88 k-points) on 4 vCPUs, summing to 14 s.", "Our DFT code, HSE06 single point with band energies (5 atoms, 100 k-points, bands at 3 k-points): 28 s on 16 vCPUs (AMD EPYC).", "Our DFT code, r²SCAN DFPT Γ-point phonons, permittivity and Born charges with their ground state (5 atoms, 338 k-points, further k-points of its own for the field's response): 2.3 min on 4 vCPUs (Intel Xeon 6975P-C).", "pydefect, finite-size charge corrections, 9 runs: 2 to 3 s each on 4 vCPUs, summing to 20 s.", "Its runs, timed or not, include those on the perfect crystal, and the semilocal search for the defect's structures."]}}